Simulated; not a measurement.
{"formula": "Mg2Cd3TeS4", "space_group": "I-4m2", "property": "point defect", "of": {"defect": "Li on Cd's site", "site": ["Cd", "2a", 0, 0, 0]}, "method": {"name": "r²SCAN+rVV10 supercell at one k-point, searched from several starting structures in PBEsol, corrected for its size, and set against HSE06's band edges", "program": "VASP 6.6.1, with our DFT code for the band edges and the permittivity, and pydefect 0.10.1 for the correction", "known_error": "Twenty-four acceptors' levels were 0.26 eV from measured ones on average, and mostly too deep; formation energies were 0.5 eV off for Schottky and Frenkel pairs, nearly all in halides, and a like calculation of neutral oxygen vacancies was 0.8 eV off."}, "notes": ["Charges from +1 to −1 were calculated, in a supercell of 90 atoms whose images lie 12.6 Å apart. There, at one mean-value k-point, away from Γ, VASP relaxed eleven defect structures with PBEsol, and then, with r²SCAN+rVV10, the best at each charge that the defect held. A relaxation stops, often at its first step in the second functional, once it is predicted to gain under 4 meV more in the first or 8 meV in the second, and that gain is counted. One that runs out of steps may have up to 50 meV left. The size correction (after Kumagai and Oba) uses a static permittivity of 8.2 to 8.3 by axis. Of two sites it is on the one that is lowest at a charge of −1, by 0.03 eV in PBEsol. Its other charges were started only there, and on another site its levels may differ.", "Only the nearest neighbours are listed, so longer bonds may be left out.", "The remaining notes are on the crystal's structure and ground state.", "The gap in r²SCAN+rVV10 is typically 20 to 30% too narrow, by our tests."], "caution": "Some of these results are doubtful; see the notes after them.", "values": {"host_band_gap_eV": 1.77, "stable_charges": [0, -1], "transition_levels": [{"charges": "0/-1", "above_valence_band_eV": 0.11, "below_conduction_band_eV": 1.66, "kind": "shallow acceptor"}], "formation_energy_with_fermi_level_at_valence_band_top_eV": {"0": 0.93, "-1": 1.03}, "formation_energy_with_fermi_level_in_mid_gap_eV": 0.15, "growth_for_these_energies": {"favours_the_defect": "most", "chemical_potentials_from_elements_at_0_K_eV": {"Li": -2.0, "Cd": -1.03}, "in_equilibrium_with": ["the phases into which the crystal would decompose, in its place", "elemental Te", "solid CdS from the Materials Project", "solid CdTe from the Materials Project", "solid Li₂S from the Materials Project"]}}, "structure": {"cell": {"a": 4.211, "c": 28.906}, "sites": [["Mg", "4e", 0, 0, 0.4066], ["Cd", "2a", 0, 0, 0], ["Cd", "4e", 0, 0, 0.1875], ["Te", "2c", 0, 0.5, 0.25], ["S", "4f", 0, 0.5, 0.0495], ["S", "4f", 0, 0.5, 0.6375]], "relaxed_in": "r²SCAN+rVV10", "starting_structure": "a calculated one, made by putting other elements into a structure from the Materials Project or the Crystallography Open Database and relaxing it with the learned potential PET-OMat"}, "ground_state": {"method": "r²SCAN+rVV10", "program": "our DFT code", "energy_above_hull_meV_per_atom": 51, "magnetic_order": "none"}, "notes_on_the_results": {"notes": ["Aligned by the mean electrostatic potential, HSE06's valence-band top lies 0.26 eV below r²SCAN+rVV10's, and its conduction-band bottom 0.18 eV above r²SCAN+rVV10's, whose gap is 1.32 eV with the supercell's settings. These values leave out spin–orbit coupling, which narrows the ground state's gap by 0.09 eV. Unless it is said below, a deep level stays put while those edges move, so its depth changes by that edge's shift.", "The level (0/−1) is shallow: no deeper state of its hole was found by a search that began in PBEsol, and a hydrogen-like model with a calculated band mass of 0.56 free-electron masses binds it by roughly 0.11 eV.", "At a charge of −1, it has 4 S at 2.48 Å, where Cd had 4 S at 2.55 Å.", "These energies put the crystal 51 meV per atom above its competing phases of other formulas, so it is taken as level with them, which narrows the chemical potentials' range or fixes them.", "With the Fermi level at the valence-band top, the formation energy is 2.49 eV at a charge of +1. By these runs that charge is never stable, and in a larger cell the defect may not keep it.", "With the Fermi level less than 0.74 eV below the conduction-band bottom its energy is below zero, so it would form until it had pushed the Fermi level back. No growth is in equilibrium with so unstable a crystal. Its own atoms' chemical potentials are on average 0.05 eV higher than those that are used, and one element's may be many times that, which would shift the formation energies, but not the levels."]}, "run_times": {"this_property": ["Our DFT code, r²SCAN single point, 2 runs (10 atoms): 8 s (49 k-points) and 33 s (243 k-points) on 4 vCPUs (Intel Xeon).", "Our DFT code, r²SCAN single point with band energies, 2 runs (10 atoms, 49 k-points): 5 s (bands at 8 k-points) and 15 s (bands at 34 k-points) on 4 vCPUs (AMD EPYC).", "Our DFT code, HSE06 single point with band energies (10 atoms, 81 k-points, bands at 1 k-point): 97 s on 16 vCPUs (AMD EPYC).", "Our DFT code, r²SCAN single point with band energies (10 atoms, 81 k-points, bands at 4 k-points): 11 s on 4 vCPUs (AMD EPYC).", "Our DFT code, r²SCAN DFPT Γ-point phonons, permittivity and Born charges with their ground state (10 atoms, 81 k-points, 200-point k-mesh for the density and further k-points of its own for the field's response): 67 s on 16 vCPUs (AMD EPYC).", "pydefect, finite-size charge corrections, 11 runs: 2 to 3 s each on 4 vCPUs (AMD EPYC), summing to 25 s.", "Its runs, timed or not, include those on the perfect crystal, and any on an element, but not those behind its hull of competing phases."]}}